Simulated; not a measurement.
{"material": "WGe₂ on α-Ga₂O₃(0001)", "family": "contacts to zinc oxide and gallium oxide", "design": {"semiconductor": "alpha-Ga2O3", "face": "(0001)", "contact": "WGe2"}, "name": "WGe₂ on α-Ga₂O₃(0001)", "semiconductor": "alpha-Ga2O3", "semiconductor_face": "(0001)", "contact": "WGe2", "contact_structure": "MoSi₂ type", "contact_space_group": "I4/mmm", "spin": "none, so any magnetic order is left out", "terminating_element": null, "segregated_element": null, "method": "Periodic cells of alternating semiconductor and contact, each with two interfaces and its own orientation of the contact, which takes the strain. The learned potential PET-MAD chose each cell's endings and arrangement. Our DFT code then relaxed all but the semiconductor's middle in r²SCAN (PAW, 480 eV). A barrier joins r²SCAN's Fermi level to the bulk's HSE06 band edges through the electrostatic potential in that middle, with spin–orbit coupling in the valence edge. It and the interface energy are means of the cell's two interfaces. The interface energy is against the bulk semiconductor and the strained contact, whose strain energy is the learned potential's, at the chemical potentials given, which are in the middle of any range that is left free, and against the pure element for any added atoms. That with no reservoir has each cell at the potentials that favour it least, of those that the two crystals allow. A relaxation has settled once its forces are under 0.12 eV/Å and the next step promises under 0.03 eV, or once they are under 0.35 eV/Å and two steps have gained under 0.03 eV.", "check_against_measurements": {"summary": "This method failed its comparison with measurements on such contacts. Against published electron barriers of 28 contacts on ZnO and β-Ga₂O₃, it was 0.57 eV off (root mean square), and 0.28 eV too low on average. The difference between two contacts was 0.75 eV off, which is worse than the 0.25 eV of predicting none, as it makes barriers vary with the metal far more than measured ones do. Compounds and interface energies are unchecked. That comparison came before the search was made to favour stoichiometric faces, and a rerun of most of its cases was still worse than predicting none. The calculated gaps of ZnO and β-Ga₂O₃ are only 2.50 and 4.19 eV, against a measured 3.35 (as quoted in Allen's thesis, University of Canterbury, 2008) and 4.88 (as quoted by Mock et al., Physical Review B 96, 245205, 2017), so hole barriers are probably too low. So these values are this method's, and aren't known to be a real contact's.", "properties": {}}, "notes": ["with one cell, the barrier is that of the arrangement found, and another search could give a different one", "every interface is clean and at 0 K; the search lets the outer 3 to 4 Å of each crystal mix, which for a reactive metal can take up most or all of the contact, as that may be only 11 Å thick", "the search is short and can miss the lowest arrangement, and the barriers have no image lowering or band bending", "the k-mesh is shifted to leave out the zone's centre, so states at a band's very edge aren't sampled; a negative barrier means that the Fermi level lies in the band, and its size is rough", "VASP supplied the band edges' small steps from the k-mesh to the true extrema, and the spin–orbit shift", "in choosing the cells, any more or less O than a stoichiometric face has was priced at whichever end of the semiconductor's range of chemical potentials favours it least"], "electron_barrier_eV": 1.54, "hole_barrier_eV": 3.08, "hse06_band_gap_eV": 4.62, "interface_energy_J_per_m2": 1.48, "interface_energy_with_no_reservoir_J_per_m2": 1.48, "values_are": "means over the cells", "cells_without_a_result": 0, "barrier_standard_error_eV": 0.27, "barrier_standard_error_is": "from the 0.27 eV by which such a contact's cells usually scatter", "chemical_potentials_against_the_elements_eV": {"Ga": -2.62, "O": -1.7, "W": 0.13, "Ge": 0.13}, "cells": [{"contact_face": "(110)", "contact_strains_percent": [6.1, 5.5], "area_angstrom2": 43.0, "formula": "Ga44Ge26O66W12", "electron_barrier_eV": 1.54, "hole_barrier_eV": 3.08, "interface_energy_J_per_m2": 1.48, "k_mesh": [6, 4, 1], "largest_force_eV_per_angstrom": 0.163, "relaxation_settled": true, "thickest_mixed_layer_angstrom": 0.0, "contact_atoms": 38, "contact_atoms_over_3.6_angstrom_from_the_semiconductors": 24, "structure_from_the_learned_potential": {"lattice_angstrom": [[4.984, 0.0, 0.0], [0.0, 8.633, 0.0], [-2.456, 1.103, 40.541]], "species": ["Ge", "Ge", "Ge", "Ge", "W", "W", "W", "Ge", "W", "Ge", "Ge", "Ge", "Ge", "Ga", "Ga", "O", "O", "O", "O", "O", "O", "Ga", "Ga", "Ga", "Ga", "O", "O", "O", "O", "O", "O", "Ga", "Ga", "Ga", "Ga", "O", "O", "O", "O", "O", "O", "Ga", "Ga", "Ga", "Ga", "O", "O", "O", "O", "O", "O", "Ga", "Ga", "Ga", "Ga", "O", "O", "O", "O", "O", "O", "Ga", "Ga", "Ga", "Ga", "O", "O", "O", "O", "O", "O", "Ga", "Ga", "Ga", "Ga", "O", "O", "O", "O", "O", "O", "Ga", "Ga", "Ga", "Ga", "O", "O", "O", "O", "O", "O", "Ga", "Ga", "Ga", "Ga", "O", "O", "O", "O", "O", "O", "Ga", "Ga", "Ga", "Ga", "O", "O", "O", "O", "O", "O", "Ga", "Ga", "Ga", "Ga", "O", "O", "O", "O", "O", "O", "Ga", "Ga", "Ge", "Ge", "Ge", "Ge", "W", "Ge", "W", "W", "W", "Ge", "Ge", "Ge", "Ge", "Ge", "Ge", "Ge", "Ge", "W", "W", "Ge", "Ge", "Ge", "Ge", "W", "W"], "cartesian_positions_angstrom": [[1.511, 5.139, -16.857], [1.524, 2.369, -16.813], [4.004, 0.864, -16.772], [3.958, 6.707, -16.782], [3.993, 3.763, -16.864], [1.509, 8.106, -16.788], [1.547, 3.802, -14.655], [1.332, 6.604, -14.619], [3.972, 8.102, -14.517], [4.027, 5.064, -14.512], [1.575, 0.94, -14.479], [4.08, 2.389, -14.461], [2.712, 7.194, -12.385], [2.374, 4.014, -12.123], [0.01, 0.083, -12.097], [3.328, 5.74, -11.476], [1.051, 7.165, -11.415], [3.401, 2.738, -11.263], [0.827, 1.451, -11.224], [0.78, 4.21, -11.19], [3.291, 8.39, -11.068], [0.047, 5.716, -10.424], [2.464, 1.434, -10.311], [4.956, 2.847, -10.058], [2.537, 7.224, -9.534], [4.315, 7.042, -9.021], [4.224, 4.441, -9.045], [4.002, 1.433, -8.99], [1.556, 5.753, -9.017], [1.687, 2.721, -8.971], [1.717, 0.119, -8.923], [2.507, 4.266, -8.196], [4.972, 0.041, -8.104], [4.984, 5.725, -7.55], [2.486, 1.465, -7.526], [3.462, -0.009, -6.752], [3.243, 5.636, -6.77], [0.755, 7.31, -6.749], [0.99, 4.307, -6.756], [3.259, 3.017, -6.741], [0.755, 1.305, -6.709], [0.006, 2.883, -5.897], [2.485, 7.185, -5.893], [4.986, -0.003, -5.288], [2.494, 4.319, -5.321], [1.741, 8.501, -4.493], [4.221, 1.567, -4.496], [1.516, 2.878, -4.5], [4.231, 4.194, -4.505], [1.735, 5.881, -4.499], [4.005, 7.19, -4.498], [2.492, 1.439, -3.657], [0.0, 5.755, -3.657], [0.0, 2.878, -3.064], [2.492, 7.194, -3.064], [0.757, 4.445, -2.24], [3.249, 2.75, -2.24], [0.979, 1.439, -2.24], [3.249, 0.128, -2.24], [0.757, 7.066, -2.24], [3.471, 5.755, -2.24], [2.492, 4.316, -1.417], [0.0, 0.0, -1.417], [2.492, 1.439, -0.823], [0.0, 5.755, -0.823], [4.228, 1.311, 0.0], [1.736, 3.006, 0.0], [4.005, 4.316, 0.0], [1.736, 5.627, 0.0], [4.228, 7.322, 0.0], [1.513, 8.633, 0.0], [0.0, 2.878, 0.823], [2.492, 7.194, 0.823], [2.492, 4.316, 1.417], [4.984, 8.633, 1.417], [3.249, 5.884, 2.24], [0.757, 4.188, 2.24], [3.471, 2.878, 2.24], [0.757, 1.567, 2.24], [3.249, 8.505, 2.24], [0.979, 7.194, 2.24], [0.0, 5.755, 3.064], [2.492, 1.439, 3.064], [0.0, 2.878, 3.657], [2.492, 7.194, 3.657], [1.728, 2.748, 4.497], [4.232, 4.449, 4.493], [1.514, 5.759, 4.498], [4.227, 7.068, 4.5], [1.74, 0.123, 4.505], [4.009, 1.438, 4.498], [2.494, 4.319, 5.288], [4.987, 8.63, 5.321], [-0.007, 5.765, 5.894], [2.499, 1.433, 5.897], [3.246, 3.012, 6.71], [0.768, 1.3, 6.74], [3.483, 0.007, 6.754], [3.245, 5.64, 6.748], [0.75, 7.314, 6.769], [0.97, 4.325, 6.752], [4.978, 2.852, 7.526], [2.491, 7.225, 7.55], [2.48, 4.278, 8.105], [0.016, 0.051, 8.196], [4.211, 4.195, 8.924], [4.181, 1.597, 8.97], [4.048, 7.196, 9.013], [1.513, 2.886, 8.992], [1.734, 8.51, 9.043], [1.818, 5.908, 9.023], [0.04, 5.724, 9.541], [2.468, 1.469, 10.056], [-0.023, 2.881, 10.31], [2.539, 7.234, 10.42], [0.805, 4.559, 11.076], [3.279, 0.105, 11.181], [3.324, 2.862, 11.224], [0.914, 1.579, 11.263], [3.557, 5.782, 11.403], [0.842, 7.214, 11.484], [2.513, 4.239, 12.088], [4.865, 0.31, 12.124], [0.23, 5.761, 12.392], [1.611, 1.93, 14.461], [4.086, 3.385, 14.475], [1.56, 7.893, 14.512], [1.513, 4.862, 14.519], [3.85, 6.358, 14.619], [4.072, 0.525, 14.657], [4.036, 4.858, 16.79], [1.535, 0.564, 16.869], [1.498, 6.26, 16.782], [1.543, 3.47, 16.766], [4.049, 1.964, 16.811], [4.034, 7.826, 16.858], [1.54, 7.821, 19.132], [4.031, 3.49, 19.106], [1.544, 1.943, 19.128], [4.025, 6.232, 19.108], [1.543, 4.87, 19.098], [4.03, 0.57, 19.134], [4.025, 7.836, 21.433], [1.544, 3.492, 21.412], [4.033, 1.945, 21.433], [1.541, 6.246, 21.41], [4.03, 4.862, 21.412], [1.543, 0.561, 21.448]]}, "structure_relaxed_in_r2scan": {"lattice_angstrom": [[4.984, 0.0, 0.0], [0.0, 8.633, 0.0], [-2.5, 1.189, 40.46]], "species": ["Ge", "Ge", "Ge", "Ge", "W", "W", "W", "Ge", "W", "Ge", "Ge", "Ge", "Ge", "Ga", "Ga", "O", "O", "O", "O", "O", "O", "Ga", "Ga", "Ga", "Ga", "O", "O", "O", "O", "O", "O", "Ga", "Ga", "Ga", "Ga", "O", "O", "O", "O", "O", "O", "Ga", "Ga", "Ga", "Ga", "O", "O", "O", "O", "O", "O", "Ga", "Ga", "Ga", "Ga", "O", "O", "O", "O", "O", "O", "Ga", "Ga", "Ga", "Ga", "O", "O", "O", "O", "O", "O", "Ga", "Ga", "Ga", "Ga", "O", "O", "O", "O", "O", "O", "Ga", "Ga", "Ga", "Ga", "O", "O", "O", "O", "O", "O", "Ga", "Ga", "Ga", "Ga", "O", "O", "O", "O", "O", "O", "Ga", "Ga", "Ga", "Ga", "O", "O", "O", "O", "O", "O", "Ga", "Ga", "Ga", "Ga", "O", "O", "O", "O", "O", "O", "Ga", "Ga", "Ge", "Ge", "Ge", "Ge", "W", "Ge", "W", "W", "W", "Ge", "Ge", "Ge", "Ge", "Ge", "Ge", "Ge", "Ge", "W", "W", "Ge", "Ge", "Ge", "Ge", "W", "W"], "cartesian_positions_angstrom": [[1.638, 5.128, -16.797], [1.641, 2.298, -16.77], [4.152, 0.866, -16.759], [4.053, 6.651, -16.668], [4.106, 3.713, -16.863], [1.628, 8.052, -16.752], [1.671, 3.737, -14.648], [1.172, 6.476, -14.485], [4.168, 8.21, -14.496], [4.13, 4.714, -14.4], [1.686, 0.85, -14.443], [4.21, 2.222, -14.287], [2.774, 7.213, -12.445], [2.347, 4.007, -12.106], [0.076, 0.098, -12.052], [3.332, 5.795, -11.411], [1.12, 7.19, -11.324], [3.413, 2.775, -11.209], [0.848, 1.49, -11.173], [0.802, 4.243, -11.119], [3.334, 8.433, -11.102], [0.039, 5.739, -10.387], [2.494, 1.437, -10.288], [4.976, 2.871, -10.026], [2.508, 7.215, -9.645], [4.281, 7.058, -9.017], [4.222, 4.447, -9.0], [4.018, 1.445, -8.966], [1.548, 5.772, -8.963], [1.697, 2.725, -8.933], [1.736, 0.11, -8.908], [2.5, 4.28, -8.181], [4.977, 0.029, -8.116], [4.98, 5.73, -7.549], [2.491, 1.463, -7.522], [3.462, -0.002, -6.726], [3.248, 5.636, -6.737], [0.745, 7.309, -6.728], [0.984, 4.321, -6.725], [3.263, 3.015, -6.717], [0.759, 1.303, -6.698], [0.009, 2.882, -5.898], [2.483, 7.189, -5.896], [4.983, -0.002, -5.296], [2.496, 4.318, -5.318], [1.735, 8.5, -4.476], [4.226, 1.566, -4.476], [1.516, 2.88, -4.48], [4.228, 4.19, -4.481], [1.738, 5.881, -4.483], [4.005, 7.195, -4.478], [2.492, 1.439, -3.657], [0.0, 5.755, -3.657], [0.0, 2.878, -3.064], [2.492, 7.194, -3.064], [0.757, 4.445, -2.24], [3.249, 2.75, -2.24], [0.979, 1.439, -2.24], [3.249, 0.128, -2.24], [0.757, 7.066, -2.24], [3.471, 5.755, -2.24], [2.492, 4.316, -1.417], [0.0, 0.0, -1.417], [2.492, 1.439, -0.823], [0.0, 5.755, -0.823], [4.228, 1.311, 0.0], [1.736, 3.006, 0.0], [4.005, 4.316, 0.0], [1.736, 5.627, 0.0], [4.228, 7.322, 0.0], [1.513, 8.633, 0.0], [0.0, 2.878, 0.823], [2.492, 7.194, 0.823], [2.492, 4.316, 1.417], [4.984, 8.633, 1.417], [3.249, 5.884, 2.24], [0.757, 4.188, 2.24], [3.471, 2.878, 2.24], [0.757, 1.567, 2.24], [3.249, 8.505, 2.24], [0.979, 7.194, 2.24], [0.0, 5.755, 3.064], [2.492, 1.439, 3.064], [0.0, 2.878, 3.657], [2.492, 7.194, 3.657], [1.734, 2.75, 4.477], [4.226, 4.45, 4.476], [1.513, 5.754, 4.478], [4.23, 7.069, 4.483], [1.735, 0.126, 4.481], [4.008, 1.436, 4.48], [2.49, 4.318, 5.295], [4.988, 8.631, 5.318], [-0.009, 5.76, 5.895], [2.501, 1.435, 5.897], [3.251, 3.014, 6.697], [0.77, 1.302, 6.716], [3.476, -0.004, 6.725], [3.237, 5.641, 6.726], [0.755, 7.313, 6.736], [0.97, 4.319, 6.726], [4.982, 2.854, 7.521], [2.487, 7.219, 7.548], [2.484, 4.288, 8.114], [0.008, 0.037, 8.18], [4.227, 4.208, 8.906], [4.188, 1.591, 8.932], [4.039, 7.179, 8.962], [1.524, 2.874, 8.964], [1.73, 8.503, 8.999], [1.788, 5.892, 9.016], [0.015, 5.736, 9.64], [2.482, 1.447, 10.023], [-0.001, 2.88, 10.286], [2.531, 7.211, 10.386], [0.838, 4.522, 11.097], [3.293, 0.075, 11.115], [3.337, 2.829, 11.17], [0.919, 1.544, 11.207], [3.611, 5.758, 11.32], [0.837, 7.156, 11.409], [2.564, 4.219, 12.049], [4.839, 0.308, 12.101], [0.276, 5.739, 12.442], [1.714, 2.099, 14.28], [4.173, 3.47, 14.441], [1.631, 8.244, 14.398], [1.67, 4.74, 14.492], [3.654, 6.477, 14.481], [4.156, 0.581, 14.644], [4.113, 4.899, 16.749], [1.606, 0.606, 16.86], [1.553, 6.299, 16.665], [1.653, 3.452, 16.756], [4.126, 2.019, 16.767], [4.123, 7.823, 16.794], [1.622, 7.841, 19.07], [4.12, 3.538, 19.06], [1.626, 1.964, 19.099], [4.097, 6.272, 19.062], [1.622, 4.925, 19.068], [4.106, 0.598, 19.075], [4.098, 7.868, 21.395], [1.626, 3.543, 21.358], [4.12, 1.969, 21.397], [1.622, 6.3, 21.386], [4.106, 4.909, 21.381], [1.622, 0.583, 21.388]]}}], "run_times": ["structure search with the learned potential PET-MAD (148 atoms): 644 s on 16 vCPUs (AMD EPYC).", "r²SCAN relaxation in our DFT code (148 atoms): 787 s on 16 vCPUs (Intel Xeon).", "r²SCAN single point in our DFT code (148 atoms): 1,126 s on 16 vCPUs (Intel Xeon)."]}